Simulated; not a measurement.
{"formula": "K2VF5", "space_group": "Immm", "property": "refractive index and optical absorption", "method": {"name": "r²SCAN+U by independent particles, moved to HSE06's gap, without excitons, local fields, phonons or spin–orbit coupling", "program": "dft", "known_error": "We have no test on magnets, and in our tests on 54 other crystals with direct gaps over 1.2 eV, it missed the refractive index measured below the gap by 3% on average."}, "notes": ["In a magnet one shift for all transitions is crude, and those within an ion's own shell, which colour many such crystals, are missing.", "The onsets share the error of HSE06's gap. In our tests on 44 magnetic insulators of 3d metals, HSE06 missed the measured gap, mostly an edge of absorption, by 0.7 eV on average, and was usually too wide.", "The remaining notes are on the crystal's structure and ground state.", "In our tests on five chlorides and bromides, the gap in r²SCAN with a U was up to 1.5 eV too narrow. We have tested no fluoride, whose gap may be several eV too narrow.", "r²SCAN+U can choose the wrong magnetic order, or give one to a crystal that really has none."], "values": {"refractive_index_at_long_wavelengths": 1.43, "electronic_permittivity": 2.04, "refractive_index_at_589_nm": 1.44, "refractive_index_at_589_nm_by_polarisation": {"along a": 1.41, "along b": 1.44, "along c": 1.45}, "birefringence_at_long_wavelengths": 0.034, "birefringence_at_589_nm": 0.036, "abbe_number": 76, "onset_of_direct_absorption_at_1_per_μm_eV": 6.31, "onset_above_band_gap_eV": 2.57, "onset_of_direct_absorption_at_10_per_μm_eV": 6.34, "direct_absorption_at_589_nm_per_μm": 0, "efficiency_of_an_ideal_solar_cell_0.5_μm_thick_by_direct_absorption_percent": 0.0}, "structure": {"cell": {"a": 4.028, "b": 5.904, "c": 11.104}, "sites": [["K", "4i", 0, 0, 0.331], ["V", "2a", 0, 0, 0], ["F", "2b", 0, 0.5, 0.5], ["F", "8l", 0, 0.2275, 0.1235]], "relaxed_in": "r²SCAN+U (U = 1 eV on V)", "starting_structure": "a calculated one from the Alexandria database"}, "ground_state": {"method": "r²SCAN+U", "program": "dft", "energy_above_hull_meV_per_atom": 5, "magnetic_order": "antiferromagnetic"}, "notes_on_the_results": {"notes": ["Every transition is moved up by 1.77 eV, which makes the least direct gap 3.75 eV, as in HSE06. That is also its band gap, to within 0.02 eV.", "The transition across r²SCAN+U's least direct gap is forbidden or nearly so: its Kane energy 2|p|²/m is under 0.01 eV. No transition at that point up to 3.0 eV higher has a mean Kane energy of 1 eV.", "Direct absorption that is under 1 per μm, but can still matter in a thick piece, begins at the least direct gap of 3.75 eV.", "Some polarisation reaches 1 per μm at 6.30 eV, and each has done so by 7.29 eV. But they don't all reach it at once until 9.47 eV. By axis, it is first reached at 6.30 eV along a, 7.28 eV along b and 7.23 eV along c.", "Up to 11 eV, the mean ε₂, smoothed by 0.1 eV, has 6 peaks, of which the lowest in energy and the most prominent are 0.34 at 6.4 eV, 1.1 at 7.7 eV, 1.6 at 9.7 eV and 2.5 at 10.3 eV."]}, "run_times": {"this_property": ["HSE06 single point with band energies (16 atoms, 30 k-points, bands at 6 k-points, spin-polarised): 77 s on 16 vCPUs (Intel Xeon).", "r²SCAN+U single point with independent-particle optics (16 atoms, 216 k-points, 130 bands, k·p interpolation between the k-points, spin-polarised): 56 s on 16 vCPUs (AMD EPYC).", "r²SCAN+U single point with independent-particle optics (16 atoms, 216 k-points, 1 k-point for the optics, 35 empty bands, spin-polarised): 30 s on 16 vCPUs (Intel Xeon).", "Together these used 43 vCPU-minutes."]}}